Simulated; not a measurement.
{"formula": "CeS", "space_group": "Fm-3m", "property": "plasma frequency and Fermi velocity", "method": {"name": "r²SCAN", "program": "The DFT code and BoltzTraP2 26.3.1", "known_error": "In our tests on 28 metals, its plasma frequencies missed the measured ones by 13% in the median and were mostly too high, most of all in the magnets Fe and FeSn, at 1.7 and 2.6 times the measured."}, "notes": ["BoltzTraP2 interpolated the bands from 278 irreducible k-points. The sums over the Fermi surface are at 300 K, without spin–orbit coupling, averaged over magnetic domains. The plasma frequency is Drude's, unscreened. All electrons are taken to have one mean free path λ, which isn't calculated. Correlations that make electrons heavier are left out.", "These are the figures of the magnetic order that is given, and can change much with that order.", "Where Ce's 4f states lie at the Fermi level, their correlation can make the real velocity and plasma frequency far lower.", "The remaining notes are on the crystal's structure and ground state.", "r²SCAN leaves the 4f electron of trivalent Ce at the Fermi level, which can make an insulator a metal. A partly filled 4f shell has several states in r²SCAN, and a calculation can end in one that is up to 0.1 eV per atom above the lowest.", "r²SCAN can give a metal moments that are too large, or that the real one lacks, and can choose the wrong order."], "structure": {"cell": {"a": 5.808}, "sites": [["Ce", "4a", 0, 0, 0], ["S", "4b", 0.5, 0.5, 0.5]], "relaxed_in": "r²SCAN", "starting_structure": "a measured one from the Crystallography Open Database"}, "values": {"plasma_frequency_eV": 3.75, "rms_fermi_velocity_1e5_m_per_s": 4.02, "resistivity_times_mean_free_path_1e-16_ohm_m2": 15.0}, "measured": ["Measured: plasma energy 4.83 eV (single crystal, unscreened, from low-energy Drude fit, reflectivity)."], "ground_state": {"method": "r²SCAN", "program": "dft", "energy_above_hull_meV_per_atom": 0, "magnetic_order": "antiferromagnetic"}, "run_times": {"this_property": ["r²SCAN single point with band energies, 5 runs (8 atoms, 1,024 k-points, spin-polarised): from 44 s (bands at 105 k-points) to 73 s (bands at 278 k-points) on 16 vCPUs (AMD EPYC), summing to 4.7 min.", "BoltzTraP2, band interpolation and Boltzmann transport, 3 runs (8 atoms, 20 bands): from 7 s (46 irreducible k-points) to 10 s (278 irreducible k-points) on 4 vCPUs (AMD EPYC), summing to 24 s.", "Together these used 76 vCPU-minutes."]}}